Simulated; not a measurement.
{"material": "amorphous SiO₂/largely crystalline HfO₂ with an oxide layer of 50% Be and 50% Mg, at 10.9×10¹⁴ cations/cm²", "family": "thinner and thicker dipole layers between amorphous silica and largely crystalline hafnia", "design": {"dopant": "Be", "codopant": "Mg", "share": 50, "cations": 12}, "added_cations_1e14_per_cm2": {"Be": 5.44, "Mg": 5.44}, "method": "Learned potentials made this structure. NEP89 quenched the two films, and PET-MAD relaxed them, and then, with every mass set to 25 u, melted the middle of the stack at 5000 K, held it at 3200 K for 4.5 ps, cooled it to 1400 K in 9 ps and then to 100 K, and relaxed it. r²SCAN at 500 eV (PAW, Γ point, dipole correction) then relaxed it for up to 12 steps, towards 0.12 eV/Å. Atoms tagged 0 stayed where the potentials put them, and those tagged 2 moved as one body. The undoped stacks' and crystalline oxides' values were calculated beforehand in the DFT code, with the same PAW files. A threshold shift is the vacuum step of a blank, which is the same stack with a layer of HfO₂, less this stack's. The blank's layer has as many cations as this one. What HSE06 adds to the blank is taken from a blank with eight. No cell was tested for whether bonds still join the silica to the hafnia.", "check_against_measurements": "At this dose the method failed its check. With La, Al and Y, mean shifts from the blank were 0.37 V off, where predicting no shift gives 0.29, though the three came out in the measured order. From the stack with no layer, which wasn't the check's zero, they were 0.20 V off. The measured values were interpolated or scaled from other doses, and the other elements and quantities are unchecked at this one. No measured shift was compared for Be. Measured with Mg alone, in other stacks: −0.2 V (Ritzenthaler et al., ICICDT 2015) and −0.5 V (Sato et al., VLSI Symposium 2008), both at unknown doses.", "limits": "There is no silicon channel, gate metal or fixed charge, and the layer was put at the interface by hand. The potentials have no explicit long-range electrostatics. PET-MAD's energies favour large dipoles more than r²SCAN's do, so it probably exaggerates differences between layers. The slab's free faces can set its gap. The melt's height is fixed by an assumed volume for each oxide, which the added thickness mostly repeats.", "note": "This is one small glass. Its step scatters from glass to glass by 0.6 to 1.2 V, depending on the layer, so only the mean of many is a prediction. A state's shares are as the DFT code divides it among the atoms, and another division would give other shares.", "zero_of_the_shifts": "The blank only adds HfO₂ to HfO₂, which should shift nothing, yet its vacuum step lies 0.41 ± 0.05 V from that of the stack with no layer, for an unknown cause. So the zero of these shifts is unsure by about that much, and those from the blank were mostly more negative than the measured ones. This layer's mean shift is negative from the blank and positive from the stack with no layer, so the calculation doesn't show which way it moves a threshold.", "threshold_shift_of_all_cells_V": {"mean": -0.399, "standard_error": 0.084, "cells": 128, "mean_from_the_stack_with_no_layer": 0.011}, "r2SCAN": {"vacuum_step_hafnia_less_silica_eV": -1.329, "slab_gap_eV": 3.763, "highest_filled_state_shares": {"O": 0.93, "Si": 0.0, "Hf": 0.01, "Mg": 0.02, "Be": 0.03}, "lowest_empty_state_shares": {"O": 0.4, "Si": 0.0, "Hf": 0.6, "Mg": 0.01, "Be": 0.0}, "threshold_shift_V": -0.221, "largest_force_left_eV_per_angstrom": 0.178, "dopants": {"Be": {"effective_coordination_number": 3.34, "oxygen_bond_angstrom": 1.608, "share_of_its_oxygens_on_Si": 0.25, "share_of_its_oxygens_on_Hf": 0.75}, "Mg": {"effective_coordination_number": 4.14, "oxygen_bond_angstrom": 2.018, "share_of_its_oxygens_on_Si": 0.27, "share_of_its_oxygens_on_Hf": 0.68}}, "Si_O_Si_bridges": 43, "oxygens_on_one_Si": 10, "O_O_bonds": 0}, "structure_from_the_learned_potentials": {"cell_angstrom": [10.5, 10.5, 29.0], "elements": "O Si Si O O O Si O O O O Si O Si Si O Si Si O O O Si Si O O O O O O O O O Si O O O Si Si O O O Si O O O O Si O Si O Si O O O O Si O O Si Si O O Si Si O O Si O Si O O O Hf O O Hf O O Hf O O O Hf Hf Hf O O Hf O O Hf O O Hf O O O Hf O O O O O O Hf Hf O O O O O O O O O O O Hf Hf O O O O O O Hf Hf O O Hf O O Hf Hf Hf O O O O Hf O Hf Hf Hf Mg Be O O O Mg Be Be Mg Be Be O Mg Be Mg O O Mg O O O O O O", "tags": "110111100111101011111011101101111001010000000011000001100111110010010000122122112221122122111222111111122111211212221221112122122211222221111221111111111111111111111111", "positions_angstrom": [[1.419, 2.284, 9.553], [1.764, 7.984, 9.615], [0.545, 3.571, 9.088], [0.994, 2.654, 12.095], [0.254, 4.498, 10.34], [7.499, 5.278, 13.549], [9.219, 3.458, 16.116], [4.433, 6.752, 5.501], [5.133, 9.379, 5.997], [8.767, 9.072, 10.716], [4.853, 5.535, 9.719], [0.408, 4.19, 11.944], [4.922, 1.144, 13.863], [8.955, 9.348, 7.138], [3.504, 9.923, 11.33], [5.259, 4.156, 5.557], [7.852, 6.881, 13.407], [9.464, 7.647, 10.964], [2.245, 7.469, 14.175], [5.449, 2.042, 10.349], [4.702, 3.643, 12.296], [8.358, 6.497, 8.391], [3.301, 8.68, 14.334], [7.086, 2.8, 12.561], [4.374, 5.143, 14.758], [4.256, 7.725, 7.938], [8.831, 6.574, 9.938], [9.363, 4.072, 12.34], [6.817, 6.023, 8.315], [3.746, 1.617, 16.249], [9.325, 7.182, 12.558], [7.801, 9.27, 19.07], [5.867, 0.608, 9.729], [9.848, 2.943, 8.114], [9.446, 10.3, 8.352], [3.73, 9.321, 12.825], [4.066, 5.213, 5.935], [1.136, 1.519, 10.952], [5.896, 3.523, 7.967], [5.955, 1.586, 6.042], [10.474, 4.151, 5.824], [6.244, 3.152, 6.422], [1.408, 8.662, 8.175], [2.59, 8.597, 5.934], [10.284, 9.016, 6.212], [8.441, 7.936, 7.712], [5.969, 3.169, 11.411], [10.206, 0.723, 10.726], [6.064, 0.06, 6.656], [7.864, 3.404, 6.235], [1.165, 8.214, 6.642], [2.559, 4.74, 5.488], [1.379, 4.453, 7.991], [7.489, 0.569, 9.903], [2.432, 0.633, 11.352], [1.242, 4.994, 6.439], [0.971, 6.608, 6.47], [2.433, 6.534, 9.419], [8.144, 3.789, 13.295], [9.007, 10.465, 9.915], [5.045, 10.139, 10.791], [6.799, 4.168, 10.392], [9.262, 3.897, 6.899], [3.867, 6.323, 8.728], [2.892, 8.85, 10.33], [5.434, 0.229, 8.155], [4.122, 8.143, 6.34], [0.532, 7.848, 10.649], [6.134, 4.733, 9.029], [9.126, 5.378, 7.541], [7.634, 10.082, 6.498], [3.843, 5.244, 7.534], [3.432, 2.092, 18.225], [5.546, 7.691, 21.696], [5.545, 10.414, 21.502], [5.681, 0.919, 15.665], [9.045, 7.691, 21.694], [7.297, 5.205, 23.457], [9.131, 0.366, 19.038], [8.44, 4.869, 16.502], [9.048, 10.414, 21.503], [0.295, 2.764, 23.507], [9.046, 3.912, 23.084], [9.103, 7.652, 19.338], [5.865, 0.102, 19.207], [3.795, 5.205, 23.457], [9.044, 2.44, 21.694], [5.22, 6.555, 15.906], [3.795, 8.013, 23.509], [7.295, 2.763, 23.512], [1.746, 10.056, 19.407], [2.919, 9.752, 15.424], [9.342, 10.491, 17.054], [9.047, 9.161, 23.086], [0.296, 8.013, 23.509], [0.296, 10.456, 23.46], [7.009, 10.0, 14.85], [1.679, 5.027, 19.36], [6.783, 7.763, 12.689], [1.991, 8.402, 18.342], [7.339, 6.707, 19.863], [6.582, 7.686, 17.056], [10.354, 9.236, 19.411], [0.294, 5.206, 23.457], [2.046, 3.911, 23.084], [6.834, 3.636, 17.515], [5.451, 2.217, 18.354], [10.359, 8.994, 15.401], [7.295, 10.454, 23.46], [4.922, 8.898, 19.147], [2.048, 0.646, 17.788], [9.047, 5.165, 21.5], [3.733, 6.557, 19.703], [2.046, 10.414, 21.502], [5.546, 5.165, 21.501], [5.546, 2.44, 21.697], [7.458, 1.211, 19.898], [5.546, 3.912, 23.084], [7.295, 6.576, 21.984], [5.714, 5.28, 17.58], [7.21, 3.92, 19.416], [0.222, 6.511, 19.909], [2.046, 2.44, 21.694], [8.6, 2.527, 17.287], [3.796, 2.764, 23.51], [3.795, 1.325, 21.985], [4.368, 3.114, 14.194], [7.296, 8.013, 23.511], [2.045, 5.165, 21.501], [2.046, 9.161, 23.085], [0.331, 1.103, 19.878], [3.995, 7.15, 17.22], [0.295, 6.575, 21.983], [5.546, 9.162, 23.086], [0.294, 1.325, 21.984], [2.045, 7.692, 21.693], [3.796, 10.455, 23.46], [6.024, 2.884, 15.647], [0.293, 3.776, 19.298], [7.976, 9.053, 16.362], [3.791, 0.842, 19.774], [7.295, 1.326, 21.986], [3.795, 6.576, 21.983], [5.637, 7.122, 18.82], [0.255, 7.506, 14.076], [10.483, 10.463, 15.866], [4.806, 8.115, 14.67], [0.343, 3.625, 16.078], [8.709, 3.039, 14.628], [5.327, 3.832, 19.972], [2.408, 0.554, 16.079], [0.756, 5.132, 16.386], [2.522, 5.456, 14.019], [1.269, 2.597, 15.197], [3.105, 7.394, 18.446], [8.186, 7.272, 14.978], [0.77, 7.705, 16.863], [9.048, 6.344, 16.092], [9.028, 3.821, 19.991], [9.254, 7.4, 17.378], [6.446, 10.45, 17.289], [5.866, 9.298, 13.332], [1.0, 1.109, 15.47], [1.596, 5.727, 17.49], [2.429, 3.373, 14.519], [0.068, 6.191, 15.525], [3.36, 3.778, 19.252], [1.172, 5.325, 12.714]]}, "structure_after_r2SCAN": {"cell_angstrom": [10.5, 10.5, 29.0], "elements": "O Si Si O O O Si O O O O Si O Si Si O Si Si O O O Si Si O O O O O O O O O Si O O O Si Si O O O Si O O O O Si O Si O Si O O O O Si O O Si Si O O Si Si O O Si O Si O O O Hf O O Hf O O Hf O O O Hf Hf Hf O O Hf O O Hf O O Hf O O O Hf O O O O O O Hf Hf O O O O O O O O O O O Hf Hf O O O O O O Hf Hf O O Hf O O Hf Hf Hf O O O O Hf O Hf Hf Hf Mg Be O O O Mg Be Be Mg Be Be O Mg Be Mg O O Mg O O O O O O", "tags": "110111100111101011111011101101111001010000000011000001100111110010010000122122112221122122111222111111122111211212221221112122122211222221111221111111111111111111111111", "positions_angstrom": [[1.436, 2.294, 9.538], [1.764, 8.005, 9.614], [0.545, 3.571, 9.088], [1.007, 2.707, 12.052], [0.209, 4.509, 10.316], [7.426, 5.094, 13.463], [9.21, 3.32, 16.034], [4.433, 6.752, 5.501], [5.133, 9.379, 5.997], [8.788, 9.081, 10.726], [4.856, 5.537, 9.717], [0.377, 4.22, 11.913], [4.709, 1.15, 13.442], [8.955, 9.348, 7.138], [3.5, 9.961, 11.283], [5.259, 4.156, 5.557], [7.774, 6.688, 13.227], [9.458, 7.639, 10.946], [2.334, 7.369, 14.146], [5.416, 2.026, 10.275], [4.714, 3.676, 12.182], [8.358, 6.497, 8.391], [3.407, 8.555, 14.205], [7.098, 2.648, 12.437], [4.43, 5.046, 14.499], [4.256, 7.725, 7.938], [8.853, 6.572, 9.916], [9.365, 4.018, 12.36], [6.817, 6.023, 8.315], [3.483, 1.711, 15.921], [9.281, 7.072, 12.493], [7.726, 9.259, 18.502], [5.878, 0.597, 9.711], [9.848, 2.943, 8.114], [9.446, 10.3, 8.352], [3.697, 9.185, 12.683], [4.066, 5.213, 5.935], [1.14, 1.543, 10.939], [5.896, 3.523, 7.967], [5.955, 1.586, 6.042], [10.474, 4.151, 5.824], [6.244, 3.152, 6.422], [1.408, 8.662, 8.175], [2.59, 8.597, 5.934], [10.284, 9.016, 6.212], [8.441, 7.936, 7.712], [5.963, 3.13, 11.347], [10.204, 0.755, 10.719], [6.064, 0.06, 6.656], [7.864, 3.404, 6.235], [1.165, 8.214, 6.642], [2.559, 4.74, 5.488], [1.379, 4.453, 7.991], [7.495, 0.563, 9.9], [2.431, 0.665, 11.365], [1.242, 4.994, 6.439], [0.971, 6.608, 6.47], [2.45, 6.555, 9.454], [8.113, 3.624, 13.236], [9.016, 10.473, 9.915], [5.079, 10.11, 10.789], [6.822, 4.136, 10.36], [9.262, 3.897, 6.899], [3.867, 6.323, 8.728], [2.877, 8.954, 10.227], [5.434, 0.229, 8.155], [4.122, 8.143, 6.34], [0.542, 7.856, 10.672], [6.134, 4.733, 9.029], [9.126, 5.378, 7.541], [7.634, 10.082, 6.498], [3.843, 5.244, 7.534], [3.186, 2.008, 17.91], [5.342, 7.565, 21.328], [5.341, 10.288, 21.135], [5.271, 0.555, 15.218], [8.842, 7.564, 21.327], [7.094, 5.078, 23.09], [9.027, 0.38, 18.525], [8.385, 4.711, 16.364], [8.844, 10.288, 21.135], [0.091, 2.638, 23.14], [8.842, 3.786, 22.716], [8.903, 7.619, 18.998], [5.654, 0.088, 18.866], [3.591, 5.079, 23.09], [8.84, 2.314, 21.327], [5.34, 6.376, 15.632], [3.591, 7.887, 23.142], [7.091, 2.637, 23.145], [1.622, 9.866, 19.015], [3.305, 9.815, 15.22], [9.251, 10.353, 16.536], [8.843, 9.035, 22.718], [0.092, 7.887, 23.141], [0.093, 10.329, 23.092], [6.77, 9.838, 14.514], [1.49, 4.935, 19.066], [6.763, 7.464, 12.321], [1.89, 8.252, 17.911], [7.127, 6.688, 19.518], [6.426, 7.606, 16.912], [10.208, 9.176, 18.963], [0.091, 5.079, 23.09], [1.842, 3.785, 22.716], [6.676, 3.394, 17.215], [5.194, 2.127, 18.126], [10.614, 8.883, 14.934], [7.092, 10.328, 23.092], [4.781, 8.853, 18.855], [1.901, 0.472, 17.399], [8.844, 5.038, 21.132], [3.463, 6.385, 19.316], [1.843, 10.287, 21.135], [5.342, 5.039, 21.134], [5.342, 2.314, 21.329], [7.307, 1.074, 19.523], [5.342, 3.785, 22.717], [7.091, 6.45, 21.616], [5.635, 5.058, 17.243], [7.004, 3.754, 19.118], [0.024, 6.431, 19.546], [1.842, 2.313, 21.327], [8.606, 2.364, 17.219], [3.592, 2.638, 23.142], [3.592, 1.198, 21.618], [4.268, 3.036, 14.051], [7.092, 7.886, 23.144], [1.841, 5.038, 21.133], [1.842, 9.034, 22.717], [0.179, 1.015, 19.495], [3.964, 6.97, 16.843], [0.091, 6.449, 21.615], [5.343, 9.035, 22.718], [0.09, 1.199, 21.617], [1.842, 7.565, 21.325], [3.592, 10.329, 23.093], [5.848, 2.546, 15.435], [0.095, 3.716, 18.89], [7.675, 9.004, 16.189], [3.546, 0.723, 19.438], [7.091, 1.199, 21.618], [3.591, 6.45, 21.616], [5.314, 7.042, 18.562], [0.384, 7.264, 13.76], [10.443, 10.324, 15.389], [4.891, 7.932, 14.391], [0.33, 3.529, 15.936], [8.652, 2.86, 14.569], [5.115, 3.721, 19.603], [2.317, 0.511, 15.774], [0.724, 5.084, 16.122], [2.648, 5.422, 13.755], [1.231, 2.554, 14.93], [2.737, 6.948, 17.786], [7.89, 7.121, 14.818], [0.554, 7.731, 16.498], [8.911, 6.233, 15.876], [8.837, 3.706, 19.611], [9.102, 7.365, 17.044], [6.213, 10.435, 16.936], [5.88, 9.01, 12.91], [0.97, 1.021, 15.058], [1.636, 5.739, 17.194], [2.323, 3.456, 14.297], [-0.08, 6.084, 15.303], [3.131, 3.666, 18.95], [1.099, 5.434, 12.636]]}, "run_times": ["melt and quench of 2 cells with the learned potential PET-MAD, 64 runs (168 atoms): 2,767 to 6,503 s each on 4 vCPUs (AMD EPYC, Intel Xeon).", "r²SCAN relaxation, 128 runs (168 atoms): 121 to 727 s each on 16 vCPUs (AMD EPYC, Intel Xeon).", "HSE06 single point, 4 runs (168 atoms): 395 to 955 s each on 16 vCPUs (AMD EPYC, Intel Xeon)."]}